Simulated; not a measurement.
{"formula": "RbKMnI4", "space_group": "P2_1/m", "property": "Bader charges", "method": {"name": "r²SCAN+U+rVV10 (U = 1.7 eV on Mn), with Bader's analysis of the density", "program": "our DFT code", "known_error": "In our tests on over 100 crystals, our DFT code's and VASP's mean charges of an element differed by 0.01 e in the median, and by about 0.3 e at most, in perchlorates, where our DFT code's match a calculation with all the electrons."}, "notes": ["A Bader charge is not an oxidation state: in a salt it's usually smaller, and in an alloy it also counts how the atoms share the space.", "Our own script averages the atoms' charges, and gives any maximum of the density on a bond between two like atoms of a non-metal or metalloid to those atoms.", "The values leave out spin–orbit coupling.", "The remaining notes are on the crystal's structure and ground state.", "In our tests on five chlorides and bromides, the gap in r²SCAN with a U was up to 1.5 eV too narrow.", "With spin–orbit coupling a gap in r²SCAN+U+rVV10 is usually too narrow, so it needn't be nearer the real one than the gap without.", "r²SCAN+U+rVV10 can choose the wrong magnetic order, or give one to a crystal that really has none."], "caution": "The crystal's structure or ground state is in some doubt; see the notes after the results.", "structure": {"cell": {"a": 7.909, "b": 8.09, "c": 9.782, "beta": 107.98}, "sites": [["Rb", "2e", 0.2493, 0.25, 0.4373], ["K", "2e", 0.2719, 0.25, 0.9437], ["Mn", "2e", 0.7218, 0.25, 0.8082], ["I", "2e", 0.9169, 0.25, 0.0885], ["I", "2e", 0.9113, 0.25, 0.6207], ["I", "4f", 0.51, 0.0072, 0.2479]], "relaxed_in": "r²SCAN+U+rVV10 (U = 1.7 eV on Mn)", "starting_structure": "a calculated one from the Alexandria database"}, "values": {"mean_charges_e": {"Rb": 0.84, "K": 0.84, "Mn": 1.14, "I": -0.71}, "mean_basin_volumes_Å3": {"Rb": 30.7, "K": 23.3, "Mn": 16.1, "I": 56.6}}, "ground_state": {"method": "r²SCAN+U+rVV10", "program": "our DFT code", "energy_above_hull_meV_per_atom": 7, "magnetic_order": "antiferromagnetic"}, "notes_on_the_results": {"notes": ["The remaining notes are on the crystal's structure and ground state.", "The ground state's band edges weren't searched for again with spin–orbit coupling, so its gap with that may be too wide."]}, "run_times": {"this_property": ["Our DFT code, r²SCAN+U+rVV10 single point with Bader charges (28 atoms, 36 k-points, spin-polarised): 75 s on 16 vCPUs (AMD EPYC)."]}}